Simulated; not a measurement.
{"series": "Sc on Zn's site in different crystals, at a charge of +1, as a scatterer of heat", "what_changes": "the host, in order of its own conductivity", "about": "These values are gathered from the members' own records, and the series may have further members that aren't given here. A pair of members is compared in the methods that have both. The methods disagree on it if two put it in opposite orders, each by more than any stated margin, and it's otherwise too close to tell if one is within that margin. Signs are counted likewise. A percentage is null where the mean size is within the margin. Agreement between methods doesn't show that they're right.", "quantities": [{"quantity": "the thermal resistivity that 1e20 defects per cm³ add at 300 K, in m K/kW", "methods_and_checks": ["Each value is from VASP's force constants in that method, our T-matrix for one defect, and phono3py's Boltzmann equation, with our own sum over the three lowest branches. HSE06 and PBEsol take part of their force constants from r²SCAN, so the three aren't independent. Scattering by free carriers is left out, and for dopants that give them the measured added resistivity is typically four times r²SCAN's. For other impurities r²SCAN's is typically off by a factor of 1.6, either way. Both missed our pass mark of 1.5. Defects nearly always lower the conductivity, so the tally of signs says little here."], "members": [{"member": "ordered InGaZnO4", "r²SCAN": 1.9, "HSE06": 1.79, "PBEsol": 1.96}, {"member": "ZnO", "r²SCAN": 3.98, "HSE06": 2.96, "PBEsol": 3.46}], "agreement": {"all methods": {"on_each_member's_sign": {"agree": 2, "disagree": 0}, "on_each_pair's_order": {"agree": 1, "disagree": 0}}, "HSE06 against r²SCAN": {"on_each_member's_sign": {"agree": 2, "disagree": 0}, "on_each_pair's_order": {"agree": 1, "disagree": 0}, "mean_difference": -0.565, "mean_absolute_difference_as_percent_of_the_mean_size": 19.2, "mean_absolute_difference_in_changes_between_members_as_percent_of_their_mean_size": 43.8}, "PBEsol against r²SCAN": {"on_each_member's_sign": {"agree": 2, "disagree": 0}, "on_each_pair's_order": {"agree": 1, "disagree": 0}, "mean_difference": -0.23, "mean_absolute_difference_as_percent_of_the_mean_size": 9.9, "mean_absolute_difference_in_changes_between_members_as_percent_of_their_mean_size": 27.9}}}, {"quantity": "the fall in the conductivity, as a mean over directions, at 300 K with 1e20 defects per cm³, in per cent", "methods_and_checks": ["Each value is from VASP's force constants in that method, our T-matrix for one defect, and phono3py's Boltzmann equation, with our own sum over the three lowest branches. HSE06 and PBEsol take part of their force constants from r²SCAN, so the three aren't independent. Scattering by free carriers is left out, and for dopants that give them the measured added resistivity is typically four times r²SCAN's. For other impurities r²SCAN's is typically off by a factor of 1.6, either way. Both missed our pass mark of 1.5. Defects nearly always lower the conductivity, so the tally of signs says little here."], "members": [{"member": "ordered InGaZnO4", "r²SCAN": 4.5, "HSE06": 4.4, "PBEsol": 4.4}, {"member": "ZnO", "r²SCAN": 15.3, "HSE06": 13.2, "PBEsol": 13.2}], "agreement": {"margin": 1.0, "all methods": {"on_each_member's_sign": {"agree": 2, "disagree": 0}, "on_each_pair's_order": {"agree": 1, "disagree": 0}}, "HSE06 against r²SCAN": {"on_each_member's_sign": {"agree": 2, "disagree": 0}, "on_each_pair's_order": {"agree": 1, "disagree": 0}, "mean_difference": -1.1, "mean_absolute_difference_as_percent_of_the_mean_size": 11.1, "mean_absolute_difference_in_changes_between_members_as_percent_of_their_mean_size": 18.5}, "PBEsol against r²SCAN": {"on_each_member's_sign": {"agree": 2, "disagree": 0}, "on_each_pair's_order": {"agree": 1, "disagree": 0}, "mean_difference": -1.1, "mean_absolute_difference_as_percent_of_the_mean_size": 11.1, "mean_absolute_difference_in_changes_between_members_as_percent_of_their_mean_size": 18.5}}}, {"quantity": "the guest's mean stiffness against being moved alone, as a change in per cent from that of the atom that it replaces", "methods_and_checks": ["Each value is from VASP's force constants in that method, our T-matrix for one defect, and phono3py's Boltzmann equation, with our own sum over the three lowest branches. HSE06 and PBEsol take part of their force constants from r²SCAN, so the three aren't independent. Scattering by free carriers is left out, and for dopants that give them the measured added resistivity is typically four times r²SCAN's. For other impurities r²SCAN's is typically off by a factor of 1.6, either way. Both missed our pass mark of 1.5."], "members": [{"member": "ordered InGaZnO4", "r²SCAN": 87.0, "HSE06": 87.0, "PBEsol": 85.0}, {"member": "ZnO", "r²SCAN": 79.0, "HSE06": 84.0, "PBEsol": 81.0}], "agreement": {"margin": 2.0, "all methods": {"on_each_member's_sign": {"agree": 2, "disagree": 0}, "on_each_pair's_order": {"agree": 1, "disagree": 0}}, "HSE06 against r²SCAN": {"on_each_member's_sign": {"agree": 2, "disagree": 0}, "on_each_pair's_order": {"agree": 1, "disagree": 0}, "mean_difference": 2.5, "mean_absolute_difference_as_percent_of_the_mean_size": 3.0, "mean_absolute_difference_in_changes_between_members_as_percent_of_their_mean_size": 62.5}, "PBEsol against r²SCAN": {"on_each_member's_sign": {"agree": 2, "disagree": 0}, "on_each_pair's_order": {"agree": 1, "disagree": 0}, "mean_difference": 0.0, "mean_absolute_difference_as_percent_of_the_mean_size": 2.4, "mean_absolute_difference_in_changes_between_members_as_percent_of_their_mean_size": 50.0}}}]}